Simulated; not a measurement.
{"property": "binding energies and charge levels of a defect pair", "host": "rock-salt MgO", "formula": "MgO", "space_group": "Fm-3m", "defect": "Li on a site of Mg next to Sc on a site of Mg", "symbol": "Li_Mg–Sc_Mg", "method": "The defects' values and the gaps are calculated by DFT, and not measured. The main ones are the hybrid HSE06's, with PBE0's and r²SCAN's beside them where those were obtained. The program is the DFT code, a plane-wave PAW code, at 420 eV, with one mean-value k-point in each supercell. In every functional the cell is held at r²SCAN's lattice, and the host's sites and the distances between them are r²SCAN's. At each charge r²SCAN relaxed many starts in the small cell (sites, bonds made or broken, spins and random moves), and the best of those in the main cell. HSE06 then relaxed the best few at the charges that might be stable, with further starts where a carrier might settle on one atom. PBE0, whose gap is wider, relaxed HSE06's lowest states again. Charged cells have Kumagai and Oba's correction (Phys. Rev. B 89, 195205), by our own code, with the static permittivity. Band edges are the perfect crystal's in the same functional, a hybrid's from a coarse mesh plus r²SCAN's change to a fine one, and they aren't shifted to the measured gap. As a check of the size, r²SCAN's lowest structures were relaxed again in the large cell. There is no spin–orbit coupling, dispersion term or vibrational energy. Each run's spin is collinear and fixed. Open shells with no net spin were tried only on dangling bonds in a covalent crystal, or where some moments had turned over by themselves. Holes on separate anions were mostly tried only with parallel spins, so their net spin is undecided.", "known_error": "Against 60 measured levels of pairs, most of them in Si and none a deep one in an oxide, this method's HSE06 missed by 0.09 eV on average and by at most 0.42, so close levels or spins may be in the wrong order, and 14 of the 60 came out metastable or at or beyond a band's edge. Against 18 measured binding energies HSE06 missed by 0.21 eV on average and by at most 0.74, nearly always binding too strongly. Other functionals' values weren't checked against measurements. Levels in wide-gap oxides and nitrides are probably less sure, since they move with the share of exact exchange. The large cell moved about 95% of r²SCAN's levels and bindings by 0.09 eV or less, though it tends to move a layered host's further. Searching 61 defects again, with three times the random moves, found a lower state in HSE06 for 5 of them, by 0.2 to 0.5 eV, and at 7 of 183 stable charges.", "definitions": "The two parts are nearest neighbours of their kinds of site, and an interstitial lies beside its partner or on an atom beside it. A binding energy is the separate parts' energy less the pair's, so it's positive where they attract. At a fixed charge the parts share it in the cheapest way that their counted states allow, which may leave a hole (h⁺) or an electron (e⁻) to the crystal. At a given Fermi level each has its own stable charge, and electrons come and go at that level. A neutral defect is the lowest of its neutral state and its charged ones with their carriers given to the crystal, at the band's edge or self-trapped. Each charge has the lowest sites, shape and spin that were found for it, so a level may join states on unlike sites. Levels are thermodynamic. Stable charges, structures and unlabelled values are HSE06's. A level at or just beyond an edge is of a localised state, and may lie inside the real gap, above all where HSE06's is too narrow. Another functional's values are for the same charges, from its own valence band, and may lie outside its own gap. They're left out where no such state was obtained in it, or its lowest isn't counted. A state isn't counted if a carrier has over 30% of its weight spread on the far half of the atoms, so shallow, hydrogen-like levels are missing, and such a donor or acceptor shows as charged across the gap. Nor is one in which the host breaks down at an extreme charge, by joining its anions with more holes than the parts bring or by further atoms leaving their sites, though most that have a milder charge's shape do count, as do most pairs with v_O at +2. Such states weren't searched in full. A state's energy is its cell's less the perfect cell's, with its electrons exchanged at the valence band's top and no reservoir for its atoms. Its nearest atoms are in Å from its middle. An atom's moment is the spin in its share of the cell, which can be a neighbour's dangling bond's. A small v is a vacancy.", "notes_with_values_in_HSE06_unless_they_name_another_method": [], "band_gap_eV": {"HSE06": 6.54, "PBE0": 7.28, "r2SCAN": 5.68}, "binding_energies": {"at_fixed_charge": [{"reaction": "Li_Mg(0) + Sc_Mg(+1) → Li_Mg–Sc_Mg(+1)", "binding_eV": {"HSE06": 0.17, "PBE0": 0.17}}, {"reaction": "Li_Mg(-1) + Sc_Mg(+1) → Li_Mg–Sc_Mg(0)", "binding_eV": {"HSE06": 0.53, "PBE0": 0.53, "r2SCAN": 0.54, "r2SCAN_in_the_large_cell": 0.53}}], "by_fermi_level_in_HSE06": [{"fermi_level": "the valence band's top", "reaction": "Li_Mg(+1) + Sc_Mg(+1) + e⁻ → Li_Mg–Sc_Mg(+1)", "binding_eV": {"HSE06": 0.14}}, {"fermi_level": "mid-gap", "reaction": "Li_Mg(-1) + Sc_Mg(+1) → Li_Mg–Sc_Mg(0)", "binding_eV": {"HSE06": 0.53}}, {"fermi_level": "the conduction band's bottom", "reaction": "Li_Mg(-1) + Sc_Mg(0) → Li_Mg–Sc_Mg(0) + e⁻", "binding_eV": {"HSE06": 0.26}}], "between_neutral_defects_in_HSE06": {"binding_eV": {"HSE06": 6.42}, "with_their_carriers_in_the_crystal": []}, "further_apart_in_r2SCAN": {"charge": 0, "about": "Some pairings beyond nearest neighbours, on the nearest pair's kinds of site, each relaxed once at its spin, with no search. A negative energy means that it's bound more strongly.", "pairings": [{"sites_apart_Å": 4.21, "energy_above_the_nearest_pair_eV": {"r2SCAN": 0.12}}]}}, "stable_charges_in_HSE06": [1, 0], "charge_transition_levels": [{"transition": "(+1/0)", "above_valence_band_eV": {"HSE06": 0.02, "PBE0": 0.38}, "below_conduction_band_in_HSE06_eV": 6.52}], "levels_at_or_just_beyond_an_edge_in_HSE06": [{"transition": "(0/-1)", "above_valence_band_eV": {"HSE06": 6.72, "PBE0": 7.1, "r2SCAN": 6.02, "r2SCAN_in_the_large_cell": 5.98}, "below_conduction_band_in_HSE06_eV": -0.18, "below_conduction_band_in_PBE0_eV": 0.18}], "parts_alone": {"Li_Mg": {"stable_charges_in_HSE06": [1, 0, -1], "charge_transition_levels": [{"transition": "(+1/0)", "above_valence_band_eV": {"HSE06": 0.03, "PBE0": 0.39}, "below_conduction_band_in_HSE06_eV": 6.51}, {"transition": "(0/-1)", "above_valence_band_eV": {"HSE06": 0.38, "PBE0": 0.74}, "below_conduction_band_in_HSE06_eV": 6.16}]}, "Sc_Mg": {"stable_charges_in_HSE06": [1, 0], "charge_transition_levels": [{"transition": "(+1/0)", "above_valence_band_eV": {"HSE06": 6.27, "PBE0": 6.65, "r2SCAN": 5.56, "r2SCAN_in_the_large_cell": 5.56}, "below_conduction_band_in_HSE06_eV": 0.27}]}}, "states": [{"method": "HSE06", "charge": 2, "stable_for_fermi_levels_eV": null, "net_spin_μB": 2, "structure": "One Li lies on a 6-fold site of Mg, with 6 O at 1.96 to 2.28 Å. One Sc lies on a 6-fold site of Mg, with 6 O at 2.08 to 2.11 Å. Those two atoms are 2.81 Å apart. Its largest moments, in μB, are 0.58 on O, 0.54 on O and 0.53 on O.", "energy_eV": {"HSE06": 1506.898}, "of_which_Kumagai_Oba_correction_eV": 0.656}, {"method": "HSE06", "charge": 1, "stable_for_fermi_levels_eV": [0.0, 0.02], "net_spin_μB": 1, "structure": "One Li lies on a 6-fold site of Mg, with 6 O at 1.95 to 2.32 Å. One Sc lies on a 6-fold site of Mg, with 6 O at 2.06 to 2.13 Å. Those two atoms are 3.02 Å apart. Its largest moments, in μB, are 0.68 on O.", "energy_eV": {"HSE06": 1506.585}, "of_which_Kumagai_Oba_correction_eV": 0.17, "nearest_atoms": ["Li -1.07 -0.10 1.07", "Sc 1.07 0.10 -1.07", "O -1.00 -2.05 1.00", "O 1.15 0.12 0.99", "O -0.99 0.12 -1.15", "O -1.00 0.12 3.13", "O -3.13 0.12 1.00", "O 1.10 -1.99 -1.10", "O 1.09 2.20 -1.09", "O 3.19 0.11 -1.10", "O 1.10 0.11 -3.19", "O -1.00 2.22 1.00", "Mg -1.00 -1.99 3.09", "Mg -3.09 -1.99 1.00", "Mg -3.08 0.11 3.08", "Mg 1.08 -2.02 1.04", "Mg -1.04 -2.02 -1.08"]}, {"method": "HSE06", "charge": 0, "stable_for_fermi_levels_eV": [0.02, 6.54], "net_spin_μB": 0, "structure": "One Li lies on a 6-fold site of Mg, with 6 O at 2.08 to 2.24 Å. One Sc lies on a 6-fold site of Mg, with 6 O at 2.05 to 2.14 Å. Those two atoms are 3.01 Å apart.", "energy_eV": {"HSE06": 1506.605}, "of_which_Kumagai_Oba_correction_eV": 0, "nearest_atoms": ["Li -1.06 0.00 1.06", "Sc 1.06 0.00 -1.06", "O -0.99 0.00 -1.17", "O 1.17 0.00 0.99", "O -1.00 0.00 3.15", "O -3.15 0.00 1.00", "O 1.11 2.10 -1.10", "O 1.10 -2.10 -1.10", "O 1.11 0.00 -3.20", "O 3.20 0.00 -1.11", "O -0.99 -2.15 0.99", "O -0.99 2.16 0.99", "Mg -3.07 0.00 3.07", "Mg -3.07 -2.07 1.00", "Mg -1.00 -2.07 3.07", "Mg -1.00 2.07 3.07", "Mg -3.07 2.07 1.00"]}, {"method": "HSE06", "charge": -1, "stable_for_fermi_levels_eV": null, "net_spin_μB": 1, "structure": "One Sc lies on a 6-fold site of Mg, with 6 O at 2.11 to 2.24 Å. One Li lies on a 6-fold site of Mg, with 6 O at 2.11 to 2.23 Å. Those two atoms are 2.98 Å apart. Its largest moments, in μB, are 0.74 on Sc.", "energy_eV": {"HSE06": 1513.325}, "of_which_Kumagai_Oba_correction_eV": 0.175}], "search": {"charges_tried": [-2, -1, 0, 1, 2], "r2SCAN_relaxations_in_the_small_cell": 180, "r2SCAN_relaxations_in_the_main_cell": 10, "HSE06_relaxations": 12}, "host_crystal": {"lattice": "relaxed in r²SCAN", "primitive_cell_Å": ["2.1022 -2.1022 0.0000", "-2.1022 0.0000 -2.1022", "2.1022 2.1022 0.0000"], "atoms_Å": ["Mg 0.0000 0.0000 0.0000", "O 2.1022 0.0000 0.0000"], "static_permittivity_in_r2SCAN_xx_yy_zz": [9.8, 9.8, 9.8], "supercells": {"small": {"atoms": 78, "nearest_image_Å": 9.9}, "main": {"atoms": 160, "nearest_image_Å": 12.6, "matrix": [[1, 4, 5], [-1, -2, 3], [3, -2, -1]], "k_point": [0.23, -0.23, -0.25]}, "large": {"atoms": 350, "nearest_image_Å": 16}}}, "run_times": ["search of many r²SCAN relaxations, four at a time, in the small cell, 8 runs (78 atoms): 324 to 1,111 s each on 16 vCPUs (AMD EPYC).", "r²SCAN relaxation, in the main cell, 12 runs: 43 to 203 s each on 8 vCPUs (AMD EPYC, Intel Xeon).", "HSE06 band edges, in the primitive cell (2 atoms): 10 s on 32 vCPUs (AMD EPYC).", "r²SCAN band edges, in the primitive cell, 2 runs (2 atoms): 6 to 21 s each on 32 vCPUs (AMD EPYC).", "HSE06 relaxation, in the main cell, 13 runs: 5 to 23 s each on one H100.", "r²SCAN relaxation, in the large cell, 4 runs: 5 to 12 s each on one H100.", "PBE0 relaxation, in the main cell, 4 runs: 5 to 12 s each on one H100.", "PBE0 band edges, in the primitive cell (2 atoms): 7 s on 32 vCPUs (AMD EPYC)."]}